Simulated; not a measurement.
{"formula": "MnI2", "space_group": "P-3m1", "property": "relaxed structure and ground state", "method": {"name": "vdW-DF2", "program": "VASP 6.6.1", "in_general": "The crystal is relaxed with density functional theory in VASP, a plane-wave PAW code, using vdW-DF2, a nonlocal van der Waals functional, with spin. DFT starts from a learned potential's guess (PET-MAD or PET-OMat) where that lies near the starting structure, and from the starting structure too where the guess goes far. A few collinear magnetic orders are tried wherever a moment survives, and the relaxation keeps the starting symmetry unless such an order lowers it. All this is at 0 K, for perfectly ordered crystals, without zero-point energy, spin–orbit coupling or a Hubbard U. VASP gives the energies, forces and stresses, and our own optimiser moves the atoms and the cell, with the stress corrected for the finite cutoff.", "caveats": ["Spin–orbit coupling, which is left out, may narrow this gap. In our tests on 207 iodides, pooled over methods from PBE and r²SCAN to hybrids and G₀W₀, it took 0.2 eV off the gap in the median, and up to 0.5.", "This functional's exchange is a GGA's, which makes a magnetic insulator's gap far too narrow, or closes it. In our test rev-vdW-DF2 gave NiCl₂ 1.0 eV, where HSE06 gave 4.2."]}, "notes": ["This functional's exchange is a GGA's, which makes a magnetic insulator's gap far too narrow, or closes it. In our test rev-vdW-DF2 gave NiCl₂ 1.0 eV, where HSE06 gave 4.2."], "caution": "Some of these results are doubtful; see the notes after them.", "structure": {"cell": {"a": 4.281, "c": 7.018}, "sites": [["Mn", "1a", 0, 0, 0], ["I", "2d", "1/3", "2/3", 0.2408]], "relaxed_in": "vdW-DF2", "starting_structure": "a calculated one from the Materials Project", "before_relaxation": {"space_group": "P-3m1", "cell": {"a": 4.169, "c": 7.146}, "sites": [["Mn", "1a", 0, 0, 0], ["I", "2d", "1/3", "2/3", 0.2309]]}}, "values": {"volume_Å3_per_atom": 37.14, "density_g_per_cm3": 4.6, "formation_energy_eV_per_atom": -0.499, "band_gap_eV": 1.52, "least_direct_gap_eV": 1.54, "magnetic_order": "antiferromagnetic", "net_spin_moment_μB_per_formula_unit": 0.0, "largest_atomic_spin_moment_μB": 4.45}, "measured": ["Measured at an unlisted temperature: a = 4.160 Å and c = 6.820 Å (Wyckoff, Crystal Structures, volume 1, 1963; COD 9009110). The relaxed volume is 9.0% larger. Only the cell is compared, since that entry's coordinates are uncertain."], "notes_on_the_results": {"notes": ["Relaxed MnI₂: space group P-3m1, 3 atoms in the primitive cell, 37.14 Å³ per atom, 4.60 g/cm³", "Neighbours: Mn has 6 I at 2.99 Å [MnI₆ octahedron]. I has 3 Mn at 2.99 Å.", "The strongest bonds, judged by their lengths, form layers, and the shortest contact between those is I–I at 4.40 Å.", "Formation energy: −0.499 eV per atom, from antiferromagnetic γ-Mn (space group I4/mmm, not its usual form) and solid I₂ (space group Cmce).", "Magnetism: antiferromagnetic, with no net moment. Spins are opposed in 2/3 of the Mn–Mn pairs at 4.28 Å. The moments within atomic spheres, whose radii are about 0.4 of each atom's shortest bond and so grow with it, are Mn ±4.45, I ±0.03 μB.", "This is the lowest state found from six collinear starts. On the structure relaxed from parallel spins, rougher runs with fewer k-points give the states these energies in meV per Mn, by the share of Mn–Mn pairs that are opposed: this order (2/3 at 4.29 Å, all at 7.04 Å and 1/3 at 7.43 Å), −23; 2/3 at 4.29 Å, none at 7.04 Å and 1/3 at 7.43 Å, −23; 2/3 at 4.29 Å, none at 7.04 Å and 2/3 at 7.43 Å, −17.4; 2/3 at 4.29 Å, all at 7.04 Å and 2/3 at 7.43 Å, −16.2; parallel, 0. With each relaxed and with the full k-points, this state lies 17.4 meV per Mn below parallel spins. The list leaves out further states, from −4.6 up.", "By our own fit to the orders' energies, the Mn–Mn pairs at 4.29 Å favour opposed spins, yet this order has 1/3 of them parallel. So a non-collinear order, which this search leaves out, is likely to be lower.", "This order shifts atoms by up to 0.02 Å, which is averaged out in the structure above.", "Band gap (vdW-DF2): 1.52 eV, indirect. The least direct gap is 1.54 eV. That is in the zone of the magnetic cell, which is 4 times as large as the crystal's primitive cell and folds its bands. Spin–orbit coupling, which is left out, may narrow this gap. In our tests on 207 iodides, pooled over methods from PBE and r²SCAN to hybrids and G₀W₀, it took 0.2 eV off the gap in the median, and up to 0.5."]}, "run_times": {"this_calculation": ["VASP, vdW-DF2 single point, 9 runs (spin-polarised): from 20 s (3 atoms, 48 k-points, light settings) to 16 min (12 atoms, 50 k-points) on 16 vCPUs, summing to 24 min.", "The learned potential PET-OMat, finite-difference Hessian to precondition DFT's relaxation, 7 runs: from 7 s (3 atoms) to 11 s (12 atoms) on 4 vCPUs (Intel Xeon), summing to 64 s.", "VASP, vdW-DF2 relaxation, 7 runs (spin-polarised): from 89 s (3 atoms, 75 k-points, 3 steps) to 48 min (12 atoms, 50 k-points, 4 steps) on 16 vCPUs, summing to 83 min.", "VASP, vdW-DF2 single point with band energies (12 atoms, 72 k-points, bands at 152 k-points, spin-polarised): 12 min on 16 vCPUs (AMD EPYC).", "Together these used 32 vCPU-hours."]}}